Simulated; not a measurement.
{"formula": "ZnS", "space_group": "P6_3mc", "property": "surface energy and band edges", "of": {"face": "(1 0 -1 0)", "termination": "Zn5S5, with Zn6S6 at 1.10 Å beneath it as cut"}, "method": {"name": "r²SCAN on a slab, with HSE06 for the band edges that are marked so", "program": "dft", "known_error": "In our tests on ten faces, ionisation energies were on average 0.4 eV off in HSE06 and 0.8 in r²SCAN, and up to 1.1 and 1.7 too low (MgO), and seven faces' affinities 0.3 and 0.4 eV off on average, and up to 0.9 and 1.2; the surface energy is untested."}, "notes": ["The band edges are the crystal's own, and leave out the face's states in the gap.", "The cut breaks 10.5 Zn–S (2.33 to 2.34 Å) bonds per nm², for the two new faces together.", "The slab is bare and stoichiometric. A learned potential (PET-OMat) chose its cut and starting positions, from which r²SCAN relaxed it, with its middle held. A reconstruction may have been missed.", "The remaining notes are on the crystal's structure and ground state.", "The gap in r²SCAN is typically 20 to 30% too narrow, by our tests."], "caution": "Some of these results are doubtful; see the notes after them.", "values": {"surface_energy_J_per_m2": 0.86, "ionisation_energy_eV": 6.54, "electron_affinity_eV": 3.83, "ionisation_energy_hse06_eV": 7.0, "electron_affinity_hse06_eV": 3.62, "gap_at_face_eV": 0.86, "filled_surface_states_above_valence_top_eV": 1.85, "tensile_surface_stress_averaged_over_directions_N_per_m": -0.1, "outer_atoms_move_out_from_slab_middle_A": {"Zn": {"least": -0.89, "greatest": -0.37}, "S": 0.22}}, "measured": ["Measured on ZnS (phase not stated): electron affinity 3.8 eV.", "Measured on ZnS (zincblende, F-43m): electron affinity 3.9 eV.", "Measured on ZnS (phase not stated): ionisation energy 7.5 eV (photothreshold).", "Measured on ZnS (phase not stated): ionisation energy 7.5 eV."], "structure": {"cell": {"a": 3.811, "c": 49.799}, "sites": [["Zn", "2a", 0, 0, 0], ["Zn", "2a", 0, 0, 0.1252], ["Zn", "2a", 0, 0, 0.3126], ["Zn", "2b", "1/3", "2/3", 0.0626], ["Zn", "2b", "1/3", "2/3", 0.2501], ["Zn", "2b", "1/3", "2/3", 0.4375], ["Zn", "2b", "1/3", "2/3", 0.6876], ["Zn", "2b", "1/3", "2/3", 0.875], ["S", "2a", 0, 0, 0.0469], ["S", "2a", 0, 0, 0.172], ["S", "2a", 0, 0, 0.3594], ["S", "2b", "1/3", "2/3", 0.1095], ["S", "2b", "1/3", "2/3", 0.297], ["S", "2b", "1/3", "2/3", 0.4844], ["S", "2b", "1/3", "2/3", 0.7345], ["S", "2b", "1/3", "2/3", 0.9219]], "relaxed_in": "r²SCAN", "starting_structure": "a measured one from the Crystallography Open Database", "slab": {"atoms": 192, "thickness_A": 19.8, "surface_cell": {"a": 3.81, "b": 49.8, "gamma": 90.0}}}, "ground_state": {"method": "r²SCAN", "program": "dft", "energy_above_hull_meV_per_atom": 0, "magnetic_order": "none"}, "notes_on_the_results": {"notes": ["Relaxing moves Zn atoms by up to 1.2 Å, so the values are of a face that has rearranged, and may no longer end as it was cut."]}, "run_times": {"this_property": ["The learned potential PET-OMat, first guess at the structure, which DFT may not use (32 atoms): 7 s on 4 vCPUs (AMD EPYC).", "The learned potential PET-OMat, screening and relaxations of candidate slabs, 5 runs: from 14 s (at most 128 atoms) to 4.1 min (at most 200 atoms, 5 faces) on 16 vCPUs, summing to 11 min.", "r²SCAN relaxation in a fixed cell, 3 runs (cell with vacuum): from 2.7 min (128 atoms, 5 k-points, 5 steps) to 8.2 min (192 atoms, 6 k-points, 7 steps) on 16 vCPUs (AMD EPYC), summing to 15 min.", "r²SCAN relaxation in a fixed cell, 2 runs (288 atoms, 3 k-points, cell with vacuum, 5 steps): 4.9 to 6.1 min each on 32 vCPUs (AMD EPYC).", "r²SCAN relaxation in a fixed cell (192 atoms, 3 k-points, cell with vacuum, 4 steps): 10 s on one H100 GPU.", "r²SCAN single point (192 atoms, 4 k-points, cell with vacuum): 8 s on one H100 GPU.", "r²SCAN single point, 2 runs (32 atoms, 52 k-points): 54 s to 1.8 min each on 4 vCPUs.", "r²SCAN single point, 11 runs: from 48 s (32 atoms, 88 k-points) to 14 min (288 atoms, 4 k-points, cell with vacuum) on 16 vCPUs (AMD EPYC), summing to 48 min.", "r²SCAN single point, 4 runs (288 atoms, cell with vacuum): from 6.8 min (5 k-points) to 1.9 h (18 k-points) on 32 vCPUs, summing to 3.2 h.", "r²SCAN single point with band energies, 2 runs (288 atoms, cell with vacuum): 14 min (4 k-points, bands at 10 k-points) and 18 min (5 k-points, bands at 11 k-points) on 32 vCPUs (AMD EPYC).", "r²SCAN single point with band energies (32 atoms, 36 k-points, bands at 1 k-point): 32 s on 4 vCPUs (AMD EPYC).", "r²SCAN single point with band energies (192 atoms, 8 k-points, bands at 15 k-points, cell with vacuum): 18 min on 16 vCPUs (AMD EPYC).", "HSE06 single point (32 atoms, 36 k-points): 49 s on 32 vCPUs (AMD EPYC).", "HSE06 single point, out of memory, 2 runs (192 atoms, cell with vacuum): 24 s (2 k-points) and 42 s (3 k-points) on 16 vCPUs (AMD EPYC).", "HSE06 single point (128 atoms, 5 k-points, cell with vacuum): 5.2 h on 32 vCPUs (Intel Xeon).", "Together these used 316 vCPU-hours and 17 s of an H100.", "These runs were for 4 cuts of its faces together."]}}